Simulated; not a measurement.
{"series": "Guests making the same hops into vacancies of amorphous Ta₄N: hop 4, between sites of Ta", "what_changes": "the guest", "about": "These values are gathered from the members' own records, and the series may have further members that aren't given here. A pair of members is compared in the methods that have both. The methods disagree on it if two put it in opposite orders, each by more than any stated margin, and it's otherwise too close to tell if one is within that margin. Signs are counted likewise. A percentage is null where the mean size is within the margin. Agreement between methods doesn't show that they're right.", "quantities": [{"quantity": "the energy of putting the guest on that site, against both elements, in eV", "methods_and_checks": ["Plane-wave PAW DFT, on paths that a learned potential proposed, in cells of 100 to 120 atoms that learned potentials quenched. The other methods are single points on them, and PBEsol's and RPBE's are scaled to their own volumes. This sort of host hasn't been checked. In metallic glasses, changes between guests in the main method's mean activation over the host's own atom missed those in measured activation energies of diffusion by 105% of their size. Sites differ, and one guest's barriers in one host scatter by a median 60% of their mean."], "members": [{"member": "Li", "r²SCAN": 0.02, "PBEsol": 0.01, "RPBE": 0.02}, {"member": "Be", "r²SCAN": -0.56, "PBEsol": -0.61, "RPBE": -0.56}, {"member": "B", "r²SCAN": 0.34, "PBEsol": 0.26, "RPBE": 0.27}, {"member": "Na", "r²SCAN": 3.04, "PBEsol": 3.11, "RPBE": 3.08}, {"member": "Al", "r²SCAN": -0.44, "PBEsol": -0.37, "RPBE": -0.32}, {"member": "Si", "r²SCAN": -0.22, "PBEsol": -0.47, "RPBE": -0.18}, {"member": "P", "r²SCAN": -2.15, "PBEsol": -2.31, "RPBE": -2.01}, {"member": "K", "r²SCAN": 6.47, "PBEsol": 6.25, "RPBE": 6.51}, {"member": "Ti", "r²SCAN": -0.97, "PBEsol": -1.01, "RPBE": -0.89}, {"member": "V", "r²SCAN": -1.1, "PBEsol": -1.11, "RPBE": -1.02}, {"member": "Cr"}, {"member": "Mn"}, {"member": "Fe"}, {"member": "Co"}, {"member": "Ni"}, {"member": "Cu", "r²SCAN": 0.62, "PBEsol": 0.57, "RPBE": 0.61}, {"member": "Zn", "r²SCAN": 0.77, "PBEsol": 0.72, "RPBE": 0.83}, {"member": "Ga", "r²SCAN": 0.54, "PBEsol": 0.42, "RPBE": 0.59}, {"member": "Ge", "r²SCAN": 0.93, "PBEsol": 0.62, "RPBE": 0.85}, {"member": "Y", "r²SCAN": 2.69, "PBEsol": 2.4, "RPBE": 2.47}, {"member": "Zr", "r²SCAN": 0.73, "PBEsol": 0.59, "RPBE": 0.61}, {"member": "Nb", "r²SCAN": 0.04, "PBEsol": 0.01, "RPBE": -0.01}, {"member": "Mo", "r²SCAN": -0.04, "PBEsol": -0.08, "RPBE": -0.09}, {"member": "Ru", "r²SCAN": -0.26, "PBEsol": -0.19, "RPBE": -0.24}, {"member": "Rh", "r²SCAN": -0.2, "PBEsol": -0.18, "RPBE": -0.2}, {"member": "Pd", "r²SCAN": 0.73, "PBEsol": 0.63, "RPBE": 0.63}, {"member": "Ag", "r²SCAN": 2.52, "PBEsol": 2.32, "RPBE": 2.38}, {"member": "In", "r²SCAN": 2.59, "PBEsol": 2.53, "RPBE": 2.66}, {"member": "Sn", "r²SCAN": 2.48, "PBEsol": 2.35, "RPBE": 2.44}, {"member": "Sb", "r²SCAN": 2.82, "PBEsol": 2.55, "RPBE": 2.68}, {"member": "La", "r²SCAN": 4.15, "PBEsol": 3.83, "RPBE": 3.91}, {"member": "Hf", "r²SCAN": 0.46, "PBEsol": 0.4, "RPBE": 0.48}, {"member": "W", "r²SCAN": 0.21, "PBEsol": 0.16, "RPBE": 0.16}, {"member": "Re", "r²SCAN": -0.12, "PBEsol": -0.05, "RPBE": -0.08}, {"member": "Ir", "r²SCAN": -0.13, "PBEsol": -0.02, "RPBE": -0.1}, {"member": "Pt", "r²SCAN": 0.28, "PBEsol": 0.35, "RPBE": 0.23}, {"member": "Au", "r²SCAN": 1.86, "PBEsol": 1.77, "RPBE": 1.74}, {"member": "Bi", "r²SCAN": 2.38, "PBEsol": 2.31, "RPBE": 2.33}]}, {"quantity": "the guest's binding to the vacancy, positive where they attract, in eV", "methods_and_checks": ["Plane-wave PAW DFT, on paths that a learned potential proposed, in cells of 100 to 120 atoms that learned potentials quenched. The other methods are single points on them, and PBEsol's and RPBE's are scaled to their own volumes. This sort of host hasn't been checked. In metallic glasses, changes between guests in the main method's mean activation over the host's own atom missed those in measured activation energies of diffusion by 105% of their size. Sites differ, and one guest's barriers in one host scatter by a median 60% of their mean."], "members": [{"member": "Li", "note": "The pair falls from its start with hardly any barrier, so that is no resting place."}, {"member": "Be", "r²SCAN": 0.17, "PBEsol": 0.13, "RPBE": 0.13}, {"member": "B", "note": "Its record lists a doubt.", "r²SCAN": 0.38, "PBEsol": 0.29, "RPBE": 0.27}, {"member": "Na", "note": "The guest's places with and without the vacancy are 2.5 Å apart, so the difference between two sites would count as binding."}, {"member": "Al", "r²SCAN": 0.07, "PBEsol": 0.06, "RPBE": 0.06}, {"member": "Si", "r²SCAN": 0.15, "PBEsol": 0.12, "RPBE": 0.13}, {"member": "P", "r²SCAN": -1.78, "PBEsol": -1.75, "RPBE": -1.65}, {"member": "K", "note": "The guest's places with and without the vacancy are 1.7 Å apart, so the difference between two sites might count as binding."}, {"member": "Ti", "r²SCAN": -0.02, "PBEsol": -0.03, "RPBE": -0.01}, {"member": "V", "r²SCAN": -0.11, "PBEsol": -0.12, "RPBE": -0.09}, {"member": "Cr"}, {"member": "Mn"}, {"member": "Fe"}, {"member": "Co"}, {"member": "Ni"}, {"member": "Cu", "r²SCAN": 0.13, "PBEsol": 0.13, "RPBE": 0.11}, {"member": "Zn", "r²SCAN": 0.14, "PBEsol": 0.07, "RPBE": 0.08}, {"member": "Ga", "r²SCAN": 0.21, "PBEsol": 0.12, "RPBE": 0.14}, {"member": "Ge", "r²SCAN": 0.32, "PBEsol": 0.21, "RPBE": 0.23}, {"member": "Y", "note": "The guest's places with and without the vacancy are 2.4 Å apart, so the difference between two sites would count as binding."}, {"member": "Zr", "note": "The pair falls from its start with hardly any barrier, so that is no resting place."}, {"member": "Nb", "r²SCAN": 0.05, "PBEsol": 0.04, "RPBE": 0.03}, {"member": "Mo", "r²SCAN": -0.07, "PBEsol": -0.07, "RPBE": -0.07}, {"member": "Ru", "r²SCAN": -0.02, "PBEsol": 0.02, "RPBE": -0.01}, {"member": "Rh", "r²SCAN": 0.07, "PBEsol": 0.09, "RPBE": 0.06}, {"member": "Pd", "r²SCAN": 0.17, "PBEsol": 0.16, "RPBE": 0.13}, {"member": "Ag", "note": "The pair falls from its start with hardly any barrier, so that is no resting place."}, {"member": "In", "note": "The guest's places with and without the vacancy are 2.9 Å apart, so the difference between two sites would count as binding."}, {"member": "Sn", "note": "The guest's places with and without the vacancy are 3.0 Å apart, so the difference between two sites would count as binding."}, {"member": "Sb", "note": "The pair falls from its start with hardly any barrier, so that is no resting place."}, {"member": "La", "note": "The guest's places with and without the vacancy are 1.9 Å apart, so the difference between two sites would count as binding."}, {"member": "Hf", "note": "Its record lists a doubt.", "r²SCAN": 0.24, "PBEsol": 0.25, "RPBE": 0.23}, {"member": "W", "r²SCAN": -0.09, "PBEsol": -0.08, "RPBE": -0.08}, {"member": "Re", "r²SCAN": -0.09, "PBEsol": -0.07, "RPBE": -0.07}, {"member": "Ir", "r²SCAN": 0.07, "PBEsol": 0.11, "RPBE": 0.06}, {"member": "Pt", "r²SCAN": 0.09, "PBEsol": 0.1, "RPBE": 0.05}, {"member": "Au", "note": "The pair falls from its start with hardly any barrier, so that is no resting place."}, {"member": "Bi", "note": "The guest's places with and without the vacancy are 2.6 Å apart, so the difference between two sites would count as binding."}]}, {"quantity": "the hop's barrier, in eV", "methods_and_checks": ["Plane-wave PAW DFT, on paths that a learned potential proposed, in cells of 100 to 120 atoms that learned potentials quenched. The other methods are single points on them, and PBEsol's and RPBE's are scaled to their own volumes. This sort of host hasn't been checked. In metallic glasses, changes between guests in the main method's mean activation over the host's own atom missed those in measured activation energies of diffusion by 105% of their size. Sites differ, and one guest's barriers in one host scatter by a median 60% of their mean."], "members": [{"member": "Li", "note": "The guest hardly rests at its start, as its path rises by under 0.05 eV, on the band or in the single points."}, {"member": "Be", "r²SCAN": 1.22, "PBEsol": 1.11, "RPBE": 1.14}, {"member": "B", "note": "Its record lists a doubt.", "r²SCAN": 1.17, "PBEsol": 1.03, "RPBE": 1.07}, {"member": "Na", "note": "From both sites the guest relaxed to within 1 Å of one place, so it makes no hop between them."}, {"member": "Al", "r²SCAN": 0.67, "PBEsol": 0.45, "RPBE": 0.55}, {"member": "Si", "r²SCAN": 0.95, "PBEsol": 0.84, "RPBE": 0.84}, {"member": "P", "r²SCAN": 0.88, "PBEsol": 0.83, "RPBE": 0.91}, {"member": "K", "note": "From both sites the guest relaxed to within 1 Å of one place, so it makes no hop between them."}, {"member": "Ti", "r²SCAN": 0.39, "PBEsol": 0.37, "RPBE": 0.41}, {"member": "V", "r²SCAN": 1.12, "PBEsol": 1.0, "RPBE": 1.09}, {"member": "Cr"}, {"member": "Mn"}, {"member": "Fe"}, {"member": "Co"}, {"member": "Ni"}, {"member": "Cu", "r²SCAN": 0.54, "PBEsol": 0.49, "RPBE": 0.48}, {"member": "Zn", "r²SCAN": 0.24, "PBEsol": 0.2, "RPBE": 0.17}, {"member": "Ga", "r²SCAN": 0.21, "PBEsol": 0.16, "RPBE": 0.13}, {"member": "Ge", "r²SCAN": 0.27, "PBEsol": 0.21, "RPBE": 0.19}, {"member": "Y", "note": "From both sites the guest relaxed to within 1 Å of one place, so it makes no hop between them."}, {"member": "Zr", "note": "The guest hardly rests at its start, as its path rises by under 0.05 eV, on the band or in the single points."}, {"member": "Nb", "r²SCAN": 0.46, "PBEsol": 0.42, "RPBE": 0.5}, {"member": "Mo", "r²SCAN": 1.05, "PBEsol": 0.91, "RPBE": 1.04}, {"member": "Ru", "r²SCAN": 1.36, "PBEsol": 1.29, "RPBE": 1.31}, {"member": "Rh", "r²SCAN": 0.84, "PBEsol": 0.8, "RPBE": 0.79}, {"member": "Pd", "r²SCAN": 0.35, "PBEsol": 0.29, "RPBE": 0.32}, {"member": "Ag", "note": "The guest hardly rests at its start, as its path rises by under 0.05 eV, on the band or in the single points."}, {"member": "In", "note": "From both sites the guest relaxed to within 1 Å of one place, so it makes no hop between them."}, {"member": "Sn", "note": "From both sites the guest relaxed to within 1 Å of one place, so it makes no hop between them."}, {"member": "Sb", "note": "The guest hardly rests at its start, as its path rises by under 0.05 eV, on the band or in the single points."}, {"member": "La", "note": "From both sites the guest relaxed to within 1 Å of one place, so it makes no hop between them."}, {"member": "Hf", "note": "Its record lists a doubt.", "r²SCAN": 0.08, "PBEsol": 0.09, "RPBE": 0.11}, {"member": "Ta", "r²SCAN": 0.63, "PBEsol": 0.56, "RPBE": 0.64}, {"member": "W", "r²SCAN": 1.34, "PBEsol": 1.13, "RPBE": 1.3}, {"member": "Re", "r²SCAN": 1.84, "PBEsol": 1.6, "RPBE": 1.76}, {"member": "Ir", "r²SCAN": 1.32, "PBEsol": 1.23, "RPBE": 1.24}, {"member": "Pt", "r²SCAN": 0.73, "PBEsol": 0.6, "RPBE": 0.68}, {"member": "Au", "note": "The guest hardly rests at its start, as its path rises by under 0.05 eV, on the band or in the single points."}, {"member": "Bi", "note": "From both sites the guest relaxed to within 1 Å of one place, so it makes no hop between them."}]}, {"quantity": "the energy of forming the vacancy beside the guest and making the hop, over that for the host's own atom, in eV", "methods_and_checks": ["Plane-wave PAW DFT, on paths that a learned potential proposed, in cells of 100 to 120 atoms that learned potentials quenched. The other methods are single points on them, and PBEsol's and RPBE's are scaled to their own volumes. This sort of host hasn't been checked. In metallic glasses, changes between guests in the main method's mean activation over the host's own atom missed those in measured activation energies of diffusion by 105% of their size. Sites differ, and one guest's barriers in one host scatter by a median 60% of their mean."], "members": [{"member": "Li", "note": "The guest hardly rests at its start, as its path rises by under 0.05 eV, on the band or in the single points."}, {"member": "Be", "r²SCAN": 0.43, "PBEsol": 0.42, "RPBE": 0.37}, {"member": "B", "note": "Its record lists a doubt.", "r²SCAN": 0.16, "PBEsol": 0.18, "RPBE": 0.16}, {"member": "Na", "note": "From both sites the guest relaxed to within 1 Å of one place, so it makes no hop between them."}, {"member": "Al", "r²SCAN": -0.03, "PBEsol": -0.16, "RPBE": -0.15}, {"member": "Si", "r²SCAN": 0.17, "PBEsol": 0.16, "RPBE": 0.06}, {"member": "P", "r²SCAN": 2.02, "PBEsol": 2.02, "RPBE": 1.92}, {"member": "K", "note": "From both sites the guest relaxed to within 1 Å of one place, so it makes no hop between them."}, {"member": "Ti", "r²SCAN": -0.23, "PBEsol": -0.15, "RPBE": -0.22}, {"member": "V", "r²SCAN": 0.6, "PBEsol": 0.57, "RPBE": 0.54}, {"member": "Cr"}, {"member": "Mn"}, {"member": "Fe"}, {"member": "Co"}, {"member": "Ni"}, {"member": "Cu", "r²SCAN": -0.22, "PBEsol": -0.2, "RPBE": -0.27}, {"member": "Zn", "r²SCAN": -0.53, "PBEsol": -0.43, "RPBE": -0.55}, {"member": "Ga", "r²SCAN": -0.63, "PBEsol": -0.52, "RPBE": -0.65}, {"member": "Ge", "r²SCAN": -0.69, "PBEsol": -0.56, "RPBE": -0.69}, {"member": "Y", "note": "From both sites the guest relaxed to within 1 Å of one place, so it makes no hop between them."}, {"member": "Zr", "note": "The guest hardly rests at its start, as its path rises by under 0.05 eV, on the band or in the single points."}, {"member": "Nb", "r²SCAN": -0.22, "PBEsol": -0.18, "RPBE": -0.18}, {"member": "Mo", "r²SCAN": 0.49, "PBEsol": 0.43, "RPBE": 0.47}, {"member": "Ru", "r²SCAN": 0.76, "PBEsol": 0.71, "RPBE": 0.68}, {"member": "Rh", "r²SCAN": 0.14, "PBEsol": 0.16, "RPBE": 0.09}, {"member": "Pd", "r²SCAN": -0.45, "PBEsol": -0.43, "RPBE": -0.46}, {"member": "Ag", "note": "The guest hardly rests at its start, as its path rises by under 0.05 eV, on the band or in the single points."}, {"member": "In", "note": "From both sites the guest relaxed to within 1 Å of one place, so it makes no hop between them."}, {"member": "Sn", "note": "From both sites the guest relaxed to within 1 Å of one place, so it makes no hop between them."}, {"member": "Sb", "note": "The guest hardly rests at its start, as its path rises by under 0.05 eV, on the band or in the single points."}, {"member": "La", "note": "From both sites the guest relaxed to within 1 Å of one place, so it makes no hop between them."}, {"member": "Hf", "note": "Its record lists a doubt.", "r²SCAN": -0.8, "PBEsol": -0.72, "RPBE": -0.76}, {"member": "W", "r²SCAN": 0.8, "PBEsol": 0.65, "RPBE": 0.73}, {"member": "Re", "r²SCAN": 1.3, "PBEsol": 1.11, "RPBE": 1.2}, {"member": "Ir", "r²SCAN": 0.62, "PBEsol": 0.56, "RPBE": 0.53}, {"member": "Pt", "r²SCAN": 0.01, "PBEsol": -0.05, "RPBE": -0.01}, {"member": "Au", "note": "The guest hardly rests at its start, as its path rises by under 0.05 eV, on the band or in the single points."}, {"member": "Bi", "note": "From both sites the guest relaxed to within 1 Å of one place, so it makes no hop between them."}]}]}